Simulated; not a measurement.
{"formula": "Cr4Ni", "space_group": "Fmmm", "property": "relaxed structure and formation energy", "method": {"name": "r²SCAN", "program": "dft", "known_error": "On magnetic metals in our tests, it missed measured formation enthalpies by 0.08 eV per atom and volumes by 2% on average. Its competing phases and elements may have used any of our builds. Put on one zero, their energies agreed within 0.13 meV per atom in nine of ten, but about one magnetic run in fifty ended in another state."}, "notes": ["A learned potential took the relaxation's first steps, and DFT finished it. No distortion of lower symmetry was looked for, except any that an order of spins or orbitals brings, so the crystal may be unstable against one.", "The hull is built from a list of measured and predicted phases of these elements, in the same method. Most of those were relaxed by a learned potential and then loosely by DFT, which in a few left the potential's cell as it was.", "In our tests the cohesive energies of 22 transition metals missed by 0.4 eV per atom on average, and a compound carries its elements' errors in proportion.", "The states at the Fermi level are averaged over about 0.1 eV.", "A label such as Cr1 counts that element's sites, in the structure's order.", "The formation energy is relative to antiferromagnetic bcc Cr and ferromagnetic fcc Ni.", "Our list of phases has no other structure of this formula, so none was compared.", "r²SCAN puts the magnetic metals Cr, Fe and Co too low in energy beside many of their compounds, so one that has been made can seem unstable, most of all where that element is among its competing phases. In our tests, the formation energies of CoSb, Co₂P, Zr₂Co, HfCo₂, FeGe, FeSi and Cr₃Si lay about 0.1 to 0.2 eV per atom above measured ones, but those of Pt's alloys with Cr or Fe (CrPt₃, FePt, FePt₃ and Fe₃Pt) lay about as far below.", "r²SCAN can give a metal moments that are too large, or that the real one lacks, and can choose the wrong order.", "r²SCAN's large moments on Cr made several metals' volumes over 5% too large in our tests."], "structure": {"cell": {"a": 3.01, "b": 4.059, "c": 20.383}, "sites": [["Cr", "8i", 0, 0, 0.1984], ["Cr", "8i", 0, 0, 0.4042], ["Ni", "4a", 0, 0, 0]], "relaxed_in": "r²SCAN", "before_relaxation": {"source": "a calculated one from the Alexandria database", "space_group": "Fmmm", "cell": {"a": 2.899, "b": 3.901, "c": 20.11}, "sites": [["Cr", "8i", 0, 0, 0.1991], ["Cr", "8i", 0, 0, 0.4013], ["Ni", "4a", 0, 0, 0]]}}, "values": {"formation_energy_eV_per_atom": 0.057, "energy_above_hull_meV_per_atom": 57, "cohesive_energy_eV_per_atom": 3.66, "band_gap_eV": 0.0, "states_at_fermi_level_per_eV_per_atom": 0.56, "unenhanced_sommerfeld_coefficient_mJ_per_K2_per_mol_of_atoms": 1.32, "density_g_per_cm3": 7.11, "volume_Å3_per_atom": 12.45, "magnetic_order": "antiferromagnetic", "kind_of_order_is_decided_in_this_method": true, "net_moment_μB_per_formula_unit": 0.0, "dimensions_of_bonding": 3, "is_polar": false, "nearest_neighbours_Å": {"Cr–Ni": 2.46, "Cr–Cr": 2.53}, "neighbours": {"Cr1": "14 Cr (8 at 2.53 to 2.59 and 6 at 2.92 to 3.01 Å)", "Cr2": "4 Ni (2 at 2.46 and 2 at 2.82 Å) and 10 Cr (6 at 2.53 to 2.58 and 4 at 2.92 to 3.01 Å)", "Ni": "8 Cr (4 at 2.46 and 4 at 2.82 Å) and 4 Ni at 2.53 Å"}, "lowest_mixture_of_other_formulas": [{"formula": "Cr", "share_of_atoms": 0.8}, {"formula": "Ni", "share_of_atoms": 0.2}], "energy_above_that_mixture_meV_per_atom": 57}, "run_times": {"relaxation_and_ground_state": ["The learned potential PET-OMat, first guess at the structure, which DFT may not use (5 atoms): 12 s on 4 vCPUs (AMD EPYC).", "r²SCAN single point, 40 runs: from 9 s (5 atoms, 576 k-points, light settings) to 73 s (10 atoms, 384 k-points, spin-polarised, light settings) on 4 vCPUs (Intel Xeon), summing to 20 min.", "r²SCAN single point, 5 runs (10 atoms, spin-polarised): from 14 s (384 k-points, light settings) to 18 s (720 k-points) on 16 vCPUs, summing to 79 s.", "r²SCAN relaxation (5 atoms, 675 k-points, 5 steps): 24 s on 4 vCPUs (Intel Xeon).", "r²SCAN relaxation, 6 runs: from 11 s (5 atoms, 585 k-points, spin-polarised, 8 steps) to 75 s (10 atoms, 384 k-points, spin-polarised, 13 steps) on 16 vCPUs, summing to 2.8 min.", "r²SCAN single point with band energies (10 atoms, 720 k-points, bands at 316 k-points, spin-polarised): 18 s on 16 vCPUs (AMD EPYC).", "Together these used 2.5 vCPU-hours."]}}